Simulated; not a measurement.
{"formula": "GeAs4S8", "space_group": "F-43m", "property": "spin–orbit splittings at the band edges", "method": {"name": "r²SCAN with spin–orbit coupling", "program": "dft", "known_error": "In our tests on 11 semiconductors with no atom heavier than tellurium, r²SCAN's split-off energies were typically 5% under the measured ones (in Carrier and Wei, arXiv:cond-mat/0403409), while its gaps are usually too narrow, and its spin splittings have had only one test against measurement (Sakano et al., arXiv:1205.3005)."}, "notes": ["The bands, and so the gap, were made self-consistent with spin–orbit coupling, with no atom moved."], "values": {"r²SCAN_gap_without_the_coupling_eV": 1.03, "r²SCAN_gap_with_the_coupling_eV": 1.02, "valence_top_at": "X", "conduction_bottom_at": "L", "valence_spin_splitting_meV": 0, "valence_spin_splitting_coefficient_α_eV_Å": "under 0.05", "conduction_spin_splitting_meV": 0, "conduction_spin_splitting_coefficient_α_eV_Å": "under 0.05"}, "structure": {"cell": {"a": 10.576}, "sites": [["Ge", "4a", 0, 0, 0], ["As", "16e", 0.3857, 0.3857, 0.3857], ["S", "16e", 0.1213, 0.1213, 0.1213], ["S", "16e", 0.615, 0.615, 0.615]], "relaxed_in": "r²SCAN", "starting_structure": "a calculated one from the Open Quantum Materials Database"}, "ground_state": {"method": "r²SCAN", "program": "dft", "energy_above_hull_meV_per_atom": 93, "magnetic_order": "none"}, "notes_on_the_results": {"notes": ["Without the coupling, neither edge is a threefold level that lies clear of the other bands, so no split-off energy is given.", "Spins at the valence edge: the band's two branches lie within 1 meV of each other. Near X they have no splitting that is linear in k, or one with a coefficient under 0.05 eV Å.", "Spins at the conduction edge: the band's two branches lie within 1 meV of each other. Near L they have no splitting that is linear in k, or one with a coefficient under 0.05 eV Å.", "The remaining notes are on the crystal's structure and ground state.", "In our tests on crystals of molecules, so narrow a gap in r²SCAN was typically 25 to 40% narrower than HSE06's, which may itself be too narrow."]}, "run_times": {"this_property": ["r²SCAN+SOC single point with band energies (13 atoms, 3×3×3 k-mesh, with a search for the band edges over many further k-points): 22 s on 16 vCPUs (AMD EPYC)."]}}